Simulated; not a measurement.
{"formula": "Cu2ZnSiTeSe3", "space_group": "Cm", "property": "spin–orbit splittings at the band edges", "method": {"name": "r²SCAN with spin–orbit coupling", "program": "dft", "known_error": "In our tests on 11 semiconductors with no atom heavier than tellurium, r²SCAN's split-off energies were typically 5% under the measured ones (in Carrier and Wei, arXiv:cond-mat/0403409), while its gaps are usually too narrow, and its spin splittings have had only one test against measurement (Sakano et al., arXiv:1205.3005)."}, "notes": ["The bands, and so the gap, were made self-consistent with spin–orbit coupling, with no atom moved.", "Coordinates of k are in the reciprocal axes of the conventional cell.", "The remaining notes are on the crystal's structure and ground state.", "r²SCAN puts Cu's and Ag's filled d levels too high, so such a compound's gap is typically 0.6 to 1.1 eV too narrow, and can close."], "caution": "Some of these results are doubtful; see the notes after them.", "structure": {"cell": {"a": 8.013, "b": 7.932, "c": 6.888, "beta": 124.97}, "sites": [["Cu", "4b", 0, 0.2351, 0], ["Zn", "2a", 0.4957, 0, 0.4789], ["Si", "2a", 0.9779, 0, 0.4797], ["Te", "2a", 0.3614, 0, 0.7488], ["Se", "2a", 0.873, 0, 0.7303], ["Se", "4b", 0.3649, 0.264, 0.2343]], "relaxed_in": "r²SCAN", "starting_structure": "a calculated one from the Open Quantum Materials Database"}, "values": {"r²SCAN_gap_without_the_coupling_eV": 0.67, "r²SCAN_gap_with_the_coupling_eV": 0.63, "valence_top_at": "near k = (0.01, 0, −0.01)", "conduction_bottom_at": "near k = (0.01, 0, −0.01)", "valence_spin_splitting_meV": 2, "valence_spin_splitting_coefficient_α_eV_Å": 0.16, "conduction_spin_splitting_meV": 4, "conduction_spin_splitting_coefficient_α_eV_Å": 0.39}, "ground_state": {"method": "r²SCAN", "program": "dft", "energy_above_hull_meV_per_atom": 30, "magnetic_order": "none"}, "notes_on_the_results": {"notes": ["r²SCAN's gap with the coupling, 0.63 eV, is well under HSE06's with spin–orbit coupling, 1.26, which can make the spin splittings many times too large.", "Without the coupling, the valence edge at Γ has three levels within 330 meV. With it, the second pair of levels there lies 154 meV lower than the first, and the third 419 meV lower. The closest fit to one threefold level has a split-off energy of 226 meV. That doesn't count as a value, since levels so far apart may be unrelated, and fit by chance.", "Without the coupling, the conduction edge isn't a threefold level that lies clear of the other bands, so it gets no split-off energy.", "Spins at the valence edge: the band's two branches lie 1.5 meV apart. The edge lies 0.006 Å⁻¹ from Γ, where time reversal makes them meet, and under 1 meV higher than the band there. Near Γ they part by 2αk, with a linear coefficient α of 0.16 eV Å roughly across [2 0 3] and next to nothing along it. The spins mix Rashba's pattern with Dresselhaus's. Their component along any one axis makes up at most 70% of their squared length, with each direction of k weighted by its splitting squared. By the same measure, Rashba's pattern makes up 60%. But the spin–orbit field that splits the branches keeps less to one axis than the spins do, since they follow it more fully along some axes than along others. The field's share, which is the largest α² over the sum of α² along α's three principal axes, is 59%, and counts as the overall share.", "Spins at the conduction edge: the band's two branches lie 4.3 meV apart. The edge lies 0.006 Å⁻¹ from Γ, where time reversal makes them meet, and 1.1 meV lower than the band there. Near Γ they part by 2αk, with a linear coefficient α of 0.39 eV Å along [3 0 −2], 0.20 along [0 1 0], and next to nothing at right angles to both. The spins circle round the point at right angles to k, in Rashba's pattern. Their component along any one axis makes up at most 78% of their squared length, with each direction of k weighted by its splitting squared. By the same measure, Rashba's pattern makes up 89%."]}, "run_times": {"this_property": ["r²SCAN+SOC single point with band energies (8 atoms, 75 k-points, with a search for the band edges over many further k-points): 29 s on 16 vCPUs (AMD EPYC)."]}}